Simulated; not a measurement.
{"formula": "SrPtAsO6", "space_group": "P312", "property": "optical response and colour of a metal", "method": {"name": "r²SCAN", "program": "dft", "known_error": "In our tests on 21 metals, its reflectance near 633 nm missed the measured one by 4 percentage points in the median, but by 19 to 28 in copper, TiN and AuAl₂, and in an earlier test by 38 in VN."}, "notes": ["The spectrum is that of independent particles, without local fields or spin–orbit coupling. The free electrons' damping isn't calculated, but taken as 0.1 eV. The transitions between bands are smeared by 0.1 eV, and their lifetimes, which would smooth peaks and dips, are left out.", "A reflectance is a flat surface's at normal incidence, and the colour is that of its mirror reflection in daylight. They and ε are means over polarisations. The film is free-standing and has that mean ε, and the sunlight is AM1.5G. The sphere is far smaller than the wavelength, and a value for a range is a mean over photon energy. The dip is the lowest clear local minimum from 390 to 750 nm, and its place is only rough.", "These are the figures of the magnetic order that is given, and can change much with that order. The plasma energy and colour can be far off if the moments are false.", "The lowest plasmon is taken as the first energy at which ε₁ rises through zero with an ε₂ under 2, or under 5 if that zero is sharp. The strongest peak of energy loss can lie far higher.", "The remaining notes are on the crystal's structure and ground state.", "Without a U, r²SCAN can turn an insulating oxide or halide with moments into a metal.", "r²SCAN can give a metal moments that are too large, or that the real one lacks, and can choose the wrong order."], "caution": "The crystal's structure or ground state is in some doubt; see the notes after the results.", "values": {"unscreened_plasma_energy_of_free_electrons_eV": 0.57, "least_unscreened_plasma_energy_over_polarisations_eV": 0.4, "polarisation_of_plasmon_and_onset": "across c", "lowest_plasmon_eV": 1.0, "interband_onset_eV": null, "width_of_clear_window_above_plasmon_eV": 0.0, "reflectance_percent": {"450 nm": 13, "550 nm": 10, "633 nm": 10, "650 nm": 11}, "permittivity_at_633_nm": {"ε1": 3.1, "ε2": 1.3}, "dip_in_reflectance": {"wavelength_nm": 570, "reflectance_percent": 9}, "interband_ε2": {"0.5 eV": 6.0, "0.75 eV": 4.2, "1 eV": 0.92, "1.25 eV": 0.9, "1.5 eV": 2.2, "2 eV": 1.2, "3 eV": 1.0, "5 eV": 5.2}, "colour_CIELAB": {"L*": 38, "a*": 2, "b*": -7, "C*": 8}, "sunlight_absorbed_by_an_opaque_piece_percent": 85, "daylight_through_a_10_nm_film_percent": 90, "width_of_hyperbolic_range_eV": 0.0, "absorption_of_a_small_sphere_in_water_um2_per_um3": {"400 to 700 nm": 4.1, "700 to 1350 nm": 5.1}, "mean_interband_ε2_from_800_to_2500_nm": 2.4}, "structure": {"cell": {"a": 5.062, "c": 5.417}, "sites": [["Sr", "1a", 0, 0, 0], ["Pt", "1d", "1/3", "2/3", 0.5], ["As", "1f", "2/3", "1/3", 0.5], ["O", "6l", 0.3835, 0.0199, 0.3067]], "relaxed_in": "r²SCAN", "starting_structure": "a calculated one from the Alexandria database"}, "ground_state": {"method": "r²SCAN", "program": "dft", "energy_above_hull_meV_per_atom": 61, "magnetic_order": "ferromagnetic", "kind_of_order_is_decided_in_this_method": false}, "notes_on_the_results": {"notes": ["The free electrons' plasma energy is 0.57 eV (0.6 across c and 0.4 along c). The plasmon is given for light polarised across c, where the crystal conducts best. With the transitions between bands, the lowest plasmon lies at 1.00 eV, where that polarisation's ε₁ rises through zero and ε₂, with the free electrons' part, is 1.5. By axis, the lowest plasmons are: 1.00 eV across c and none under 8 eV along c.", "Up to 8 eV, the mean ε₂ of the transitions between bands has 5 peaks, of which the lowest in energy and the most prominent are 2.8 at 1.7 eV, 2.2 at 3.7 eV, 5.5 at 5.2 eV and 5.3 at 6.5 eV. For light polarised across c, the ε₂ of the transitions between bands is already over 1 at 0.3 eV, the lowest energy that is looked at, so no onset is given. But it falls under 1 higher up. Counting only energies below 5 eV, it stays there longest from 2.10 eV, and that stretch ends at 2.96 eV. It is over 1 at the plasmon, so no clear window, in which it would stay under 1, opens there.", "Between 0.5 and 5 eV, a small sphere of it in water absorbs with its most prominent peak at 0.92 eV, where its cross-section for each volume is 12 μm² per μm³ and ε is −0.85 + 3.0i for the polarisation that absorbs most. By 5 eV that cross-section has risen further, to 23. The sphere's plasmon needs ε₁ near −3.5 and a small ε₂.", "From 0.3 eV, the lowest energy that is looked at, to 0.99 eV, ε₁ is negative for one polarisation and positive for another, and that is the widest of several such stretches. But to count as hyperbolic it has to be larger in size than ε₂ in both, and no such range is 0.05 eV wide. Within that stretch it comes nearest at 0.52 eV, where ε is −6.2 + 7.5i across c and 3.4 + 0.35i along c.", "The remaining notes are on the crystal's structure and ground state.", "The magnetic order is undecided, since the lowest states are too close to rank with confidence.", "The Pt ions lie on a symmetry axis and, by a rough count from the net moment, may have their d level partly filled. Uniform strains that split it led to no clearly lower state, but no run started from a Jahn–Teller distortion that alternates from ion to ion. So r²SCAN could have missed a gap that needs such a distortion, or an order of the orbitals or charges."]}, "run_times": {"this_property": ["r²SCAN single point with independent-particle optics (9 atoms, 1,440 k-points, 49 empty bands, spin-polarised): 14 min on 16 vCPUs (AMD EPYC)."]}}